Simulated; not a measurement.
{"formula": "GaGeS3", "space_group": "C2/m", "property": "Bader charges", "method": {"name": "r²SCAN+rVV10, with Bader's analysis of the density", "program": "our DFT code", "known_error": "In our tests on over 100 crystals, our DFT code's and VASP's mean charges of an element differed by 0.01 e in the median, and by about 0.3 e at most, in perchlorates, where our DFT code's match a calculation with all the electrons."}, "notes": ["Sites are numbered by element in the order of the structure's list, and are given only where an element's atoms differ by 0.05 e or more.", "A Bader charge is not an oxidation state: in a salt it's usually smaller, and in an alloy it also counts how the atoms share the space.", "Our own script averages the atoms' charges, and gives any maximum of the density on a bond between two like atoms of a non-metal or metalloid to those atoms.", "The remaining notes are on the crystal's structure and ground state.", "The gap in r²SCAN+rVV10 is typically 20 to 30% too narrow, by our tests."], "values": {"mean_charges_e": {"Ga": 0.94, "Ge": 1.39, "S": -0.78}, "charges_of_unlike_sites_e": {"S1": -0.7, "S2": -0.83, "S3": -0.79}, "mean_basin_volumes_Å3": {"Ga": 13.4, "Ge": 12.7, "S": 27.5}}, "structure": {"cell": {"a": 13.516, "b": 3.467, "c": 9.367, "beta": 98.16}, "sites": [["Ga", "4i", 0.0811, 0, 0.4607], ["Ge", "4i", 0.4115, 0, 0.2037], ["S", "4i", 0.1338, 0, 0.9404], ["S", "4i", 0.3232, 0, 0.3893], ["S", "4i", 0.4231, 0, 0.7263]], "relaxed_in": "r²SCAN+rVV10", "starting_structure": "a calculated one from the Alexandria database"}, "ground_state": {"method": "r²SCAN+rVV10", "program": "our DFT code", "energy_above_hull_meV_per_atom": 103, "magnetic_order": "none"}, "run_times": {"this_property": ["Our DFT code, r²SCAN+rVV10 single point with Bader charges (10 atoms, 180 k-points): 11 s on 16 vCPUs (AMD EPYC)."]}}